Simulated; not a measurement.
{"material": "amorphous SiO₂/largely crystalline HfO₂ with an oxide layer of Sn", "family": "dipole layers between amorphous silica and largely crystalline hafnia", "design": {"dopant": "Sn", "codopant": null, "share": 50}, "added_cations_1e14_per_cm2": {"Sn": 7.26}, "method": "Learned potentials made this structure. NEP89 quenched the two films, and PET-MAD relaxed them, and then, with every mass set to 25 u, melted the middle of the stack at 5000 K, held it at 3200 K for 4.5 ps, cooled it to 1400 K in 9 ps and then to 100 K, and relaxed it. r²SCAN at 500 eV (PAW, Γ point, dipole correction) then relaxed it for up to 12 steps, towards 0.12 eV/Å. Atoms tagged 0 stayed where the potentials put them, and those tagged 2 moved as one body. The undoped stacks' and crystalline oxides' values were calculated beforehand in the DFT code, with the same PAW files. A threshold shift is the vacuum step of a blank, which is the same stack with a layer of HfO₂, less this stack's.", "check_against_measurements": "This method missed its check: for six elements, differences between mean shifts were 0.32 V off, where 0.25 was allowed and predicting no change gives 0.44. That supports a large change's direction, and not its size. The other quantities are unchecked. No measured shift was compared for Sn.", "limits": "There is no silicon channel, gate metal or fixed charge, and the layer was put at the interface by hand. The potentials have no explicit long-range electrostatics. PET-MAD's energies favour large dipoles more than r²SCAN's do, so it probably exaggerates differences between layers. The slab's free faces can set its gap. The melt's height is fixed by an assumed volume for each oxide, which the added thickness mostly repeats.", "note": "This is one small glass. Its step scatters from glass to glass by 0.6 to 1.2 V, depending on the layer, so only the mean of many is a prediction. A state's shares are as the DFT code divides it among the atoms, and another division would give other shares.", "zero_of_the_shifts": "The blank only adds HfO₂ to HfO₂, which should shift nothing, yet its vacuum step lies 0.26 ± 0.05 V from that of the stack with no layer, for an unknown cause. So the zero of these shifts is unsure by about that much, and those from the blank were mostly more negative than the measured ones. This layer's mean shift is negative from the blank and positive from the stack with no layer, so the calculation doesn't show which way it moves a threshold.", "threshold_shift_of_all_cells_V": {"mean": -0.005, "standard_error": 0.066, "cells": 121, "mean_from_the_stack_with_no_layer": 0.246}, "r2SCAN": {"vacuum_step_hafnia_less_silica_eV": 0.797, "slab_gap_eV": 0.289, "highest_filled_state_shares": {"O": 0.95, "Si": 0.0, "Hf": 0.05, "Sn": 0.0}, "lowest_empty_state_shares": {"O": 0.54, "Si": 0.03, "Hf": 0.0, "Sn": 0.43}, "threshold_shift_V": -1.251, "largest_force_left_eV_per_angstrom": 0.085, "dopants": {"Sn": {"effective_coordination_number": 4.8, "oxygen_bond_angstrom": 2.014, "share_of_its_oxygens_on_Si": 0.52, "share_of_its_oxygens_on_Hf": 0.39}}, "Si_O_Si_bridges": 38, "oxygens_on_one_Si": 20, "O_O_bonds": 0}, "structure_from_the_learned_potentials": {"cell_angstrom": [10.5, 10.5, 30.0], "elements": "O O Si Si Si O O O Si O O Si O O Si O Si O Si Si O O O O O Si O Si O O O O Si O Si Si O O Si O O O O Si O O O O O O Si O O Si O O O O O O Si O Si O Si Si O O O Si Si O O O O O O O Hf O O Hf O Hf O Hf Hf O Hf O Hf Hf O O Hf O O O Hf O O O O O O Hf O O Hf O O Hf O O Hf O Hf O Hf O Hf Hf Hf O Hf O Hf O O O Hf O O O O O O O O O Hf O O Hf O O O O Sn Sn O O O O Sn O Sn O Sn O O Sn Sn O Sn O O O", "tags": "111000111001100110111010000111100000001000100111101011110011111010111000221111211121221112211211222122211221112111112111122122111212121122111112111111111111111111111111", "positions_angstrom": [[4.621, 9.008, 11.964], [9.405, 0.544, 11.012], [1.859, 6.68, 11.201], [5.177, 0.056, 7.119], [10.236, 8.836, 7.505], [8.065, 0.122, 8.818], [2.125, 9.715, 14.218], [3.221, 9.211, 9.614], [5.543, 10.165, 12.68], [1.141, 4.42, 7.898], [4.697, 5.555, 5.938], [2.323, 3.516, 15.275], [0.492, 2.794, 10.807], [2.021, 5.082, 5.534], [1.091, 3.98, 6.332], [1.205, 6.346, 9.743], [4.904, 7.304, 16.296], [6.965, 6.523, 7.082], [8.969, 9.904, 9.95], [4.796, 4.074, 9.58], [1.766, 5.379, 12.12], [5.476, 10.496, 8.682], [8.037, 6.688, 9.493], [4.266, 1.364, 6.72], [8.49, 2.088, 7.089], [3.159, 6.142, 6.064], [2.283, 10.496, 5.748], [5.246, 1.057, 9.977], [1.114, 3.961, 14.318], [1.291, 7.994, 11.913], [5.288, 4.593, 10.998], [9.384, 10.019, 6.709], [2.674, 8.983, 6.262], [4.204, 9.258, 6.84], [2.622, 1.268, 6.732], [8.585, 3.684, 6.745], [8.774, 4.814, 7.926], [2.877, 6.382, 7.651], [2.562, 0.223, 9.691], [6.706, 0.15, 6.513], [2.934, 7.616, 5.38], [1.292, 8.655, 7.094], [1.348, 0.22, 10.718], [8.154, 0.487, 7.24], [1.854, 2.555, 6.154], [8.067, 8.85, 10.791], [3.198, 4.446, 9.403], [7.267, 7.055, 14.761], [5.448, 2.558, 9.466], [9.471, 7.399, 7.312], [3.626, 9.697, 14.933], [7.084, 4.106, 6.155], [5.701, 7.864, 9.944], [0.309, 1.274, 11.348], [5.955, 0.639, 11.398], [2.325, 4.504, 16.54], [10.009, 3.853, 5.899], [5.543, 4.683, 8.302], [4.314, 8.182, 15.016], [6.969, 6.685, 11.987], [7.177, 7.497, 10.58], [3.627, 7.199, 17.314], [4.258, 8.334, 10.534], [2.164, 1.002, 8.292], [8.514, 3.196, 15.91], [2.068, 5.464, 8.715], [6.164, 8.15, 16.934], [3.688, 1.093, 10.412], [6.944, 9.74, 13.338], [8.352, 6.4, 7.944], [6.032, 5.204, 6.828], [10.206, 9.215, 9.085], [9.342, 3.3, 22.975], [1.837, 10.161, 22.356], [9.244, 1.189, 20.838], [1.916, 1.959, 15.748], [1.577, 7.648, 18.513], [9.905, 5.74, 20.708], [3.279, 8.561, 22.805], [8.71, 3.257, 17.562], [7.442, 5.604, 18.535], [9.887, 9.125, 17.939], [9.921, 8.644, 24.62], [5.822, 3.54, 21.749], [1.867, 1.566, 24.281], [3.048, 1.524, 22.618], [7.866, 6.762, 16.824], [5.05, 5.592, 21.79], [2.058, 0.735, 17.607], [4.096, 3.343, 22.771], [8.654, 1.381, 22.771], [0.526, 10.496, 20.68], [0.101, 0.613, 18.724], [6.778, 4.717, 23.516], [5.895, 10.481, 21.796], [3.771, 3.592, 14.524], [9.733, 6.994, 22.734], [7.18, 7.707, 24.546], [5.904, 6.581, 23.595], [1.794, 1.652, 20.983], [9.848, 10.136, 22.48], [1.472, 3.516, 22.482], [1.948, 8.612, 24.435], [6.803, 1.926, 22.323], [5.548, 5.799, 16.178], [0.594, 6.887, 24.195], [1.691, 6.776, 22.496], [8.534, 4.816, 15.494], [1.131, 6.785, 20.37], [2.497, 5.112, 20.784], [1.86, 4.991, 24.504], [3.58, 8.54, 18.963], [4.832, 10.192, 18.83], [8.259, 8.008, 18.488], [4.943, 2.196, 18.936], [2.726, 2.389, 18.658], [8.687, 5.204, 22.736], [5.453, 7.669, 19.451], [6.722, 9.429, 18.714], [6.811, 1.46, 19.186], [6.364, 6.092, 20.276], [2.991, 5.137, 22.796], [0.479, 3.349, 24.176], [2.942, 8.042, 20.815], [8.35, 8.504, 23.141], [9.863, 1.384, 24.463], [9.365, 4.921, 18.967], [7.627, 4.457, 21.009], [6.303, 4.597, 13.719], [7.347, 10.297, 23.139], [8.778, 1.678, 18.916], [9.884, 5.175, 24.516], [5.349, 3.962, 19.817], [5.364, 8.352, 22.358], [7.398, 6.876, 21.996], [10.451, 8.673, 20.063], [3.909, 6.727, 23.856], [4.275, 10.485, 23.043], [0.593, 10.213, 16.504], [7.169, 9.541, 20.597], [1.499, 6.223, 17.051], [4.669, 1.58, 21.019], [9.858, 6.187, 17.389], [0.655, 10.234, 24.069], [4.957, 2.874, 17.137], [1.315, 7.103, 15.32], [2.261, 10.083, 19.203], [1.042, 5.161, 18.861], [4.977, 5.715, 12.599], [5.483, 3.847, 15.508], [9.99, 9.765, 13.872], [8.362, 10.448, 17.863], [10.175, 3.16, 19.582], [9.02, 8.403, 16.124], [0.458, 0.819, 14.797], [9.471, 7.235, 13.416], [8.106, 5.602, 13.584], [9.578, 2.139, 15.339], [0.8, 8.165, 13.801], [3.424, 10.238, 16.458], [7.062, 2.657, 15.482], [1.612, 3.449, 20.039], [8.292, 8.701, 14.247], [9.132, 4.381, 12.477], [0.508, 3.884, 12.478], [4.588, 0.112, 13.945], [0.564, 1.617, 12.94], [3.449, 6.96, 10.854]]}, "structure_after_r2SCAN": {"cell_angstrom": [10.5, 10.5, 30.0], "elements": "O O Si Si Si O O O Si O O Si O O Si O Si O Si Si O O O O O Si O Si O O O O Si O Si Si O O Si O O O O Si O O O O O O Si O O Si O O O O O O Si O Si O Si Si O O O Si Si O O O O O O O Hf O O Hf O Hf O Hf Hf O Hf O Hf Hf O O Hf O O O Hf O O O O O O Hf O O Hf O O Hf O O Hf O Hf O Hf O Hf Hf Hf O Hf O Hf O O O Hf O O O O O O O O O Hf O O Hf O O O O Sn Sn O O O O Sn O Sn O Sn O O Sn Sn O Sn O O O", "tags": "111000111001100110111010000111100000001000100111101011110011111010111000221111211121221112211211222122211221112111112111122122111212121122111112111111111111111111111111", "positions_angstrom": [[4.757, 9.159, 11.937], [9.387, 0.597, 10.989], [1.948, 6.649, 11.304], [5.177, 0.056, 7.119], [10.236, 8.836, 7.505], [8.065, 0.122, 8.818], [2.04, 10.022, 14.07], [3.125, 9.164, 9.728], [5.541, 10.422, 12.666], [1.141, 4.42, 7.898], [4.697, 5.555, 5.938], [2.14, 3.904, 15.183], [0.304, 2.947, 10.709], [2.021, 5.082, 5.534], [1.091, 3.98, 6.332], [1.403, 6.46, 9.781], [4.742, 7.674, 16.223], [6.965, 6.523, 7.082], [8.982, 9.939, 9.948], [4.742, 3.998, 9.484], [1.904, 5.236, 12.006], [5.476, 10.496, 8.682], [8.008, 6.73, 9.474], [4.266, 1.364, 6.72], [8.49, 2.088, 7.089], [3.159, 6.142, 6.064], [2.283, 10.496, 5.748], [5.237, 1.072, 9.932], [0.875, 4.328, 14.269], [1.405, 7.963, 11.985], [5.229, 4.362, 10.968], [9.384, 10.019, 6.709], [2.674, 8.983, 6.262], [4.204, 9.258, 6.84], [2.622, 1.268, 6.732], [8.585, 3.684, 6.745], [8.774, 4.814, 7.926], [2.877, 6.382, 7.651], [2.522, 0.234, 9.717], [6.706, 0.15, 6.513], [2.934, 7.616, 5.38], [1.292, 8.655, 7.094], [1.315, 0.371, 10.737], [8.154, 0.487, 7.24], [1.854, 2.555, 6.154], [8.021, 8.914, 10.768], [3.181, 4.438, 9.385], [7.202, 7.37, 14.661], [5.358, 2.514, 9.272], [9.471, 7.399, 7.312], [3.511, 10.018, 14.834], [7.084, 4.106, 6.155], [5.636, 7.934, 9.824], [0.237, 1.438, 11.294], [5.987, 0.826, 11.344], [2.208, 4.873, 16.448], [10.009, 3.853, 5.899], [5.543, 4.683, 8.302], [4.175, 8.488, 14.885], [6.78, 6.794, 11.847], [7.118, 7.612, 10.466], [3.47, 7.569, 17.221], [4.293, 8.432, 10.596], [2.164, 1.002, 8.292], [8.353, 3.504, 15.816], [2.068, 5.464, 8.715], [6.014, 8.54, 16.797], [3.696, 1.054, 10.411], [6.932, 10.083, 13.352], [8.352, 6.4, 7.944], [6.032, 5.204, 6.828], [10.206, 9.215, 9.085], [9.167, 3.68, 22.911], [1.661, 10.54, 22.292], [9.064, 1.543, 20.76], [1.77, 2.335, 15.626], [1.418, 7.992, 18.45], [9.733, 6.148, 20.621], [3.103, 8.941, 22.741], [8.605, 3.572, 17.437], [7.262, 5.963, 18.445], [9.756, 9.508, 17.919], [9.745, 9.024, 24.556], [5.653, 3.925, 21.697], [1.691, 1.946, 24.217], [2.872, 1.904, 22.554], [7.695, 7.148, 16.838], [4.878, 5.985, 21.704], [1.95, 1.107, 17.566], [3.92, 3.722, 22.707], [8.478, 1.761, 22.707], [0.361, 10.878, 20.637], [-0.033, 1.012, 18.644], [6.602, 5.096, 23.452], [5.714, 10.844, 21.764], [3.591, 4.045, 14.384], [9.558, 7.374, 22.67], [7.004, 8.087, 24.482], [5.729, 6.96, 23.531], [1.614, 2.022, 20.913], [9.672, 10.515, 22.416], [1.296, 3.896, 22.418], [1.772, 8.992, 24.371], [6.632, 2.303, 22.224], [5.403, 6.17, 16.095], [0.418, 7.267, 24.131], [1.515, 7.156, 22.432], [8.505, 5.1, 15.37], [0.973, 7.15, 20.327], [2.323, 5.488, 20.706], [1.684, 5.371, 24.44], [3.423, 8.887, 18.904], [4.632, 10.57, 18.713], [8.078, 8.402, 18.425], [4.762, 2.545, 18.918], [2.529, 2.762, 18.61], [8.511, 5.584, 22.672], [5.3, 8.059, 19.336], [6.541, 9.859, 18.628], [6.64, 1.849, 19.01], [6.194, 6.504, 20.244], [2.815, 5.517, 22.732], [0.303, 3.729, 24.112], [2.772, 8.419, 20.743], [8.174, 8.884, 23.077], [9.687, 1.764, 24.399], [9.184, 5.281, 18.929], [7.448, 4.865, 20.919], [6.12, 5.012, 13.712], [7.171, 10.677, 23.075], [8.627, 2.035, 18.86], [9.708, 5.554, 24.452], [5.171, 4.307, 19.748], [5.188, 8.732, 22.294], [7.226, 7.27, 21.924], [10.285, 9.066, 19.969], [3.733, 7.107, 23.792], [4.099, 10.865, 22.979], [0.484, 10.557, 16.44], [6.968, 9.966, 20.494], [1.317, 6.554, 17.032], [4.489, 1.934, 20.935], [9.678, 6.55, 17.332], [0.479, 10.614, 24.005], [4.646, 3.127, 17.037], [1.173, 7.394, 15.26], [2.096, 10.43, 19.11], [0.857, 5.487, 18.786], [5.08, 5.728, 12.272], [5.22, 4.223, 15.562], [9.926, 10.084, 13.792], [8.228, 10.814, 17.796], [9.97, 3.541, 19.558], [8.922, 8.759, 16.087], [0.314, 1.15, 14.778], [9.396, 7.591, 13.292], [8.132, 5.94, 13.594], [9.322, 2.403, 15.136], [0.73, 8.487, 13.769], [3.292, 10.602, 16.318], [6.844, 3.112, 15.39], [1.418, 3.816, 20.014], [8.252, 9.028, 14.254], [9.059, 4.791, 12.314], [0.348, 4.014, 12.43], [4.493, 0.402, 13.813], [0.487, 1.877, 12.87], [3.67, 6.95, 11.206]]}, "run_times": ["melt and quench of 2 cells with the learned potential PET-MAD, 64 runs (168 atoms): 2,210 to 6,397 s each on 4 vCPUs (AMD EPYC, Intel Xeon).", "r²SCAN relaxation, 126 runs (168 atoms): 108 to 1,826 s each on 16 vCPUs (AMD EPYC, Intel Xeon).", "HSE06 single point, 4 runs (168 atoms): 455 to 894 s each on 16 vCPUs (AMD EPYC, Intel Xeon)."]}